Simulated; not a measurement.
{"series": "Ni adatoms on monolayer h-BN, under strain", "what_changes": "the biaxial strain", "about": "These values are gathered from the members' own records, and the series may have further members that aren't given here. A pair of members is compared in the methods that have both. The methods disagree on it if two put it in opposite orders, each by more than any stated margin, and it's otherwise too close to tell if one is within that margin. Signs are counted likewise. A percentage is null where the mean size is within the margin. Agreement between methods doesn't show that they're right.", "quantities": [{"quantity": "barrier for hopping, in the easiest direction, in eV", "methods_and_checks": ["Plane-wave PAW in the DFT code. Sites and paths were searched on a learned potential that was corrected to each member's first method, and were converged in every semilocal one, while any hybrid's values are single points. A barrier for hopping is the highest saddle on the lowest route that was found from the adatom's lowest site to a copy of it, less that site's energy. On flat faces, mostly of metals, r²SCAN+rVV10's barriers have a median error of 26% against 87 measurements, which misses our mark of 20%. Only 9 of them weren't on metals."], "members": [{"member": "no strain", "note": "Its own record lists a doubt.", "rev-vdW-DF2": 0.409, "PBEsol": 0.331}, {"member": "1.5% of biaxial tension", "note": "Its own record lists a doubt.", "rev-vdW-DF2": 0.395, "PBEsol": 0.317}, {"member": "3% of biaxial tension", "note": "Its own record lists a doubt.", "r²SCAN+rVV10": 0.375, "rev-vdW-DF2": 0.378, "PBEsol": 0.301, "HSE06": 0.384}], "agreement": {"margin": 0.02, "all methods": {"on_each_member's_sign": {"agree": 3, "disagree": 0}, "on_each_pair's_order": {"agree": 1, "disagree": 0, "too_close_to_tell": 2}}, "PBEsol against rev-vdW-DF2": {"on_each_member's_sign": {"agree": 3, "disagree": 0}, "on_each_pair's_order": {"agree": 1, "disagree": 0, "too_close_to_tell": 2}, "mean_difference": -0.0777, "mean_absolute_difference_as_percent_of_the_mean_size": 19.7, "mean_absolute_difference_in_changes_between_members_as_percent_of_their_mean_size": 3.2}}}, {"quantity": "adsorption energy, in eV", "methods_and_checks": ["Plane-wave PAW in the DFT code. Sites and paths were searched on a learned potential that was corrected to each member's first method, and were converged in every semilocal one, while any hybrid's values are single points. An adsorption energy is from the clean slab and the free atom, and is negative where the atom binds. Against 26 measured adsorption energies of metal atoms, nearly all on metals, r²SCAN+rVV10's median error is 26% (0.53 eV; always guessing the measured median gives 15%), and it binds too strongly in 21. That misses our mark of 10%."], "members": [{"member": "no strain", "note": "Its own record lists a doubt.", "r²SCAN+rVV10": -0.656, "rev-vdW-DF2": -1.139, "PBEsol": -1.527, "HSE06+D3(BJ)": -0.213}, {"member": "1.5% of biaxial tension", "note": "Its own record lists a doubt.", "r²SCAN+rVV10": -0.763, "rev-vdW-DF2": -1.239, "PBEsol": -1.644, "HSE06+D3(BJ)": -0.251}, {"member": "3% of biaxial tension", "note": "Its own record lists a doubt.", "r²SCAN+rVV10": -0.878, "rev-vdW-DF2": -1.346, "PBEsol": -1.765, "HSE06+D3(BJ)": -0.336}], "agreement": {"margin": 0.02, "all methods": {"on_each_member's_sign": {"agree": 3, "disagree": 0}, "on_each_pair's_order": {"agree": 3, "disagree": 0}}, "rev-vdW-DF2 against r²SCAN+rVV10": {"on_each_member's_sign": {"agree": 3, "disagree": 0}, "on_each_pair's_order": {"agree": 3, "disagree": 0}, "mean_difference": -0.476, "mean_absolute_difference_as_percent_of_the_mean_size": 62.1, "mean_absolute_difference_in_changes_between_members_as_percent_of_their_mean_size": 6.8}, "PBEsol against r²SCAN+rVV10": {"on_each_member's_sign": {"agree": 3, "disagree": 0}, "on_each_pair's_order": {"agree": 3, "disagree": 0}, "mean_difference": -0.88, "mean_absolute_difference_as_percent_of_the_mean_size": 114.9, "mean_absolute_difference_in_changes_between_members_as_percent_of_their_mean_size": 7.2}, "HSE06+D3(BJ) against r²SCAN+rVV10": {"on_each_member's_sign": {"agree": 3, "disagree": 0}, "on_each_pair's_order": {"agree": 3, "disagree": 0}, "mean_difference": 0.499, "mean_absolute_difference_as_percent_of_the_mean_size": 65.2, "mean_absolute_difference_in_changes_between_members_as_percent_of_their_mean_size": 44.6}}}]}